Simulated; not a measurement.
{"material": "Hf0.25Zr0.75O2 with Mg on 6.25% of the cation sites and compensating vacancies on 3.12% of the O sites, stress-free", "series": ["Fluorite oxides with 2 Mg on cation sites and 2 anion vacancies, in a cell of 32 formula units, stress-free: the host changes", "Hf0.25Zr0.75O2 with 2 X on cation sites and 2 anion vacancies, in a cell of 32 formula units, stress-free: the element X changes", "Hf0.25Zr0.75O2 with n Mg on cation sites and n anion vacancies, in a cell of 32 formula units, stress-free: the number n changes"], "method": "Plane-wave PAW DFT in our DFT code, with static nuclei, in a neutral periodic cell of 32 formula units, Zr23Hf7Mg2O62. Structures were searched with the learned potential PET-MAD, which also proposed the steps, and relaxed on r²SCAN+rVV10's forces at the k-point (¼, ¼, ¼). Values in r²SCAN, PBEsol and LDA are each relaxed again in that functional, on its own lattice, and HSE06's are single points on the r²SCAN+rVV10 structures. Energies, gaps and charges are taken on four k-points that include Γ, after a search for lower electronic states, which also tries spin in the main method, and in the others if the gap is narrow. A gap is between the last filled and the first empty level there, a defect's included. The smooth cutoff is centred at 570 eV, or 510 eV in HSE06. The cell's edges are free and its angles held, but for the monoclinic phase's own. The polar phase's long axis is a, its polar and spacer layers alternate along b, and its polar axis is c. Space groups are those of the pure oxides. Each phase was tested for a plateau by relaxing its atoms further, towards 0.001 eV/Å, and then its cell if they moved, and any fall of over 0.5 meV per formula unit was kept. The cations are in one fixed quasi-random arrangement. Coordinations are Hoppe's effective ones, with their weighted bond lengths. PET-MAD tried each compensating vacancy or guest anion on each site in turn, separately in each stress-free phase. With several such vacancies that reaches only a few of their arrangements, so a phase's lowest one may lie several to tens of meV per formula unit under the one that is given. The search for the tetragonal phase leans against forms in which Hf and Zr lose their eighth bond, and of two searches for a sevenfold phase, one that keeps it whole is preferred to one that half collapses. Two cells' levels are lined up by the mean electrostatic potential at their O atoms. There is no vibrational, surface or interface energy.", "known_errors": ["The checks against measurements give mean differences, for r²SCAN+rVV10 unless another method is named. Our marks were set beforehand. A value's is in brackets, and changes between compositions or stresses have to be within 50% of their size, with 80% going the right way.", "The polar phase's lattice constants, against measured ones of HfO2 with Ce, Y or Zr and of ZrO2: 0.6% off on 16 values (mark 1%). This met our marks.", "The HSE06 gap, against a film of Hf0.5Zr0.5O2: 6% too high on 1 value (mark 10%). This met our marks.", "The tetragonal phase's energy over the monoclinic's at 0 K, against the heats of that change in hot HfO2 and ZrO2: 28% too high on 2 values (mark 30%); the change is 98% off. This missed our marks.", "Whether the dopants with which one lab found a high remanent polarisation (Y, La, Sr, Ba, Nd, Sm and Er) favour polar over monoclinic HfO2, at 6.25%, more than those with a low one (Al, Ga, In, Mg, Co and Ni): 42 of 42 pairs go the right way. This met our marks. The order within either group wasn't tested.", "Which way HfO2's phases move with more Y, Sr, Ba, Mg or Ce, against experiment: 5 of 6 go the right way. This met our marks. The wrong one is Mg's.", "Other dopants weren't checked, nor the effects of vacancies or strain.", "VASP's r²SCAN+rVV10 differs by 6% on 23 energies (of 36 meV per formula unit on average).", "In undoped crystals, on 33 energies (of 47 meV per formula unit on average), the differences from the RPA are 6% for r²SCAN+rVV10, 33% for r²SCAN, 13% for PBEsol, 35% for LDA and 50% for HSE06.", "A doped cell's stress-free phases are searched twice, the second time harder. So a lower form may remain.", "Another quasi-random arrangement of the dopants changed 84 energies between phases by 24% on average, and 28 meV per formula unit at most."], "energy_over_the_polar_phase_meV_per_formula_unit": {"monoclinic (P2₁/c)": {"r²SCAN+rVV10": -38.5, "r²SCAN": -53.5, "PBEsol": -53.7, "LDA": -41.4, "HSE06": -65.1, "methods_agree_on_the_sign": "yes"}, "antipolar orthorhombic (Pbca)": {"r²SCAN+rVV10": -11.6, "r²SCAN": -8.3, "PBEsol": -9.3, "LDA": -12.0, "HSE06": -4.7, "methods_agree_on_the_sign": "yes"}, "tetragonal (P4₂/nmc)": {"r²SCAN+rVV10": -5.4, "r²SCAN": -1.3, "PBEsol": -6.1, "LDA": -20.2, "HSE06": -1.3, "methods_agree_on_the_sign": "too close to tell"}}, "lowest_of_these": {"r²SCAN+rVV10": "monoclinic", "r²SCAN": "monoclinic", "PBEsol": "monoclinic", "LDA": "monoclinic", "HSE06": "monoclinic"}, "r²SCAN+rVV10_over_the_polar_phase_in_two_other_quasi_random_arrangements_searched_once_meV_per_formula_unit": [{"monoclinic": -33.7, "antipolar": -12.0, "tetragonal": -0.7}, {"monoclinic": -30.9, "antipolar": -0.5, "tetragonal": -4.6}], "changes": {"from": "Hf0.25Zr0.75O2, stress-free", "the monoclinic (P2₁/c) phase's energy over the polar phase's, in meV per formula unit": {"r²SCAN+rVV10": -2.1, "r²SCAN": -0.6, "PBEsol": 0.8, "LDA": 0.3, "HSE06": -1.2, "methods_agree_on_the_sign": "too close to tell"}, "the antipolar orthorhombic (Pbca) phase's energy over the polar phase's, in meV per formula unit": {"r²SCAN+rVV10": 3.7, "r²SCAN": 3.2, "PBEsol": 3.3, "LDA": 2.5, "HSE06": 4.3, "methods_agree_on_the_sign": "yes"}, "the tetragonal (P4₂/nmc) phase's energy over the polar phase's, in meV per formula unit": {"r²SCAN+rVV10": -45.7, "r²SCAN": -44.6, "PBEsol": -44.3, "LDA": -44.8, "HSE06": -44.1, "methods_agree_on_the_sign": "yes"}, "the polar phase's gap, in eV": {"r²SCAN+rVV10": -0.32, "r²SCAN": -0.28, "PBEsol": -0.24, "LDA": -0.26, "HSE06": -0.33, "methods_agree_on_the_sign": "yes"}, "the polar phase's last filled and first empty levels, in eV": {"HSE06": [0.06, -0.26]}}, "phases": {"polar orthorhombic (Pca2₁)": {"search": "PET-MAD relaxed 171 starts, of which 164 kept this phase, and r²SCAN+rVV10 refined 12.", "r²SCAN+rVV10": {"a_b_c_A": [5.228, 5.056, 5.089], "volume_per_cation_site_A3": 33.63, "by_element": {"Mg": {"coordination": 5.2, "bond_A": 2.083, "bader_charge_e": 1.77}, "Zr": {"coordination": 6.6, "bond_A": 2.137, "bader_charge_e": 2.68}, "Hf": {"coordination": 6.7, "bond_A": 2.132, "bader_charge_e": 2.73}, "O": {"coordination": 3.4, "bond_A": 2.133, "bader_charge_e": -1.36}}, "mean_anion_shifts_from_fluorite_A": {"tetragonal_along_a": 0.315, "polar_along_c": 0.243, "antipolar_along_c": 0.246}, "rms_shift_from_the_pure_phase_A": 0.15}, "r²SCAN": {"a_b_c_A": [5.245, 5.067, 5.102]}, "PBEsol": {"a_b_c_A": [5.219, 5.049, 5.08]}, "LDA": {"a_b_c_A": [5.172, 5.012, 5.04]}, "gap_eV": {"r²SCAN+rVV10": 4.17, "r²SCAN": 4.2, "PBEsol": 3.71, "LDA": 3.71, "HSE06": 5.29}, "lowest_sites_found": [{"what": "anion vacancy", "bonded_sites": ["Mg", "Zr", "Zr"], "nearest_dopant_A": 2.2, "nearest_vacancy_A": 3.0}, {"what": "anion vacancy", "bonded_sites": ["Mg", "Zr", "Zr"], "nearest_dopant_A": 2.0, "nearest_vacancy_A": 3.0}]}, "monoclinic (P2₁/c)": {"search": "PET-MAD relaxed 171 starts, of which 171 kept this phase, and r²SCAN+rVV10 refined 14.", "r²SCAN+rVV10": {"a_b_c_A": [5.3, 5.133, 5.174], "angles_deg": [90.0, 90.0, 99.2], "volume_per_cation_site_A3": 34.74, "by_element": {"Mg": {"coordination": 5.7, "bond_A": 2.11, "bader_charge_e": 1.77}, "Zr": {"coordination": 6.5, "bond_A": 2.133, "bader_charge_e": 2.67}, "Hf": {"coordination": 6.6, "bond_A": 2.122, "bader_charge_e": 2.72}, "O": {"coordination": 3.4, "bond_A": 2.131, "bader_charge_e": -1.36}}}, "r²SCAN": {"a_b_c_A": [5.317, 5.148, 5.183], "angles_deg": [90.0, 90.0, 99.3]}, "PBEsol": {"a_b_c_A": [5.291, 5.128, 5.17], "angles_deg": [90.0, 90.0, 99.5]}, "LDA": {"a_b_c_A": [5.244, 5.087, 5.133], "angles_deg": [90.0, 90.0, 99.5]}, "gap_eV": {"r²SCAN+rVV10": 4.03, "r²SCAN": 4.07, "PBEsol": 3.58, "LDA": 3.54, "HSE06": 5.15}, "last_filled_and_first_empty_levels'_shifts_from_the_polar_phase_eV": {"HSE06": [-0.05, -0.2]}, "lowest_sites_found": [{"what": "anion vacancy", "bonded_sites": ["Mg", "Zr", "Zr"], "nearest_dopant_A": 2.0, "nearest_vacancy_A": 6.2}, {"what": "anion vacancy", "bonded_sites": ["Hf", "Mg", "Zr"], "nearest_dopant_A": 2.0, "nearest_vacancy_A": 6.2}]}, "antipolar orthorhombic (Pbca)": {"search": "PET-MAD relaxed 171 starts, of which 171 kept this phase, and r²SCAN+rVV10 refined 18.", "r²SCAN+rVV10": {"a_b_c_A": [5.21, 5.027, 5.1], "volume_per_cation_site_A3": 33.39, "by_element": {"Mg": {"coordination": 5.6, "bond_A": 2.117, "bader_charge_e": 1.77}, "Zr": {"coordination": 6.7, "bond_A": 2.143, "bader_charge_e": 2.68}, "Hf": {"coordination": 6.7, "bond_A": 2.122, "bader_charge_e": 2.72}, "O": {"coordination": 3.4, "bond_A": 2.137, "bader_charge_e": -1.36}}}, "r²SCAN": {"a_b_c_A": [5.221, 5.04, 5.113]}, "PBEsol": {"a_b_c_A": [5.201, 5.02, 5.091]}, "LDA": {"a_b_c_A": [5.158, 4.983, 5.05]}, "gap_eV": {"r²SCAN+rVV10": 4.23, "r²SCAN": 4.24, "PBEsol": 3.72, "LDA": 3.73, "HSE06": 5.35}, "last_filled_and_first_empty_levels'_shifts_from_the_polar_phase_eV": {"HSE06": [-0.09, -0.03]}, "lowest_sites_found": [{"what": "anion vacancy", "bonded_sites": ["Mg", "Zr", "Zr"], "nearest_dopant_A": 2.1, "nearest_vacancy_A": 4.7}, {"what": "anion vacancy", "bonded_sites": ["Hf", "Mg", "Zr"], "nearest_dopant_A": 2.0, "nearest_vacancy_A": 4.7}]}, "tetragonal (P4₂/nmc)": {"search": "PET-MAD relaxed 179 starts, of which 179 kept this phase, and r²SCAN+rVV10 refined 11.", "r²SCAN+rVV10": {"a_b_c_A": [5.157, 5.078, 5.072], "volume_per_cation_site_A3": 33.21, "by_element": {"Mg": {"coordination": 5.0, "bond_A": 2.065, "bader_charge_e": 1.77}, "Zr": {"coordination": 6.7, "bond_A": 2.151, "bader_charge_e": 2.69}, "Hf": {"coordination": 6.6, "bond_A": 2.133, "bader_charge_e": 2.73}, "O": {"coordination": 3.4, "bond_A": 2.144, "bader_charge_e": -1.36}}, "rms_shift_from_the_pure_phase_A": 0.22, "share_of_Hf_and_Zr_with_eight_bonds_of_those_that_vacancies_allow": 0.8}, "r²SCAN": {"a_b_c_A": [5.179, 5.097, 5.093]}, "PBEsol": {"a_b_c_A": [5.143, 5.07, 5.064]}, "LDA": {"a_b_c_A": [5.086, 5.028, 5.023]}, "gap_eV": {"r²SCAN+rVV10": 4.6, "r²SCAN": 4.56, "PBEsol": 4.1, "LDA": 4.06, "HSE06": 5.73}, "last_filled_and_first_empty_levels'_shifts_from_the_polar_phase_eV": {"HSE06": [-0.16, 0.28]}, "lowest_sites_found": [{"what": "anion vacancy", "bonded_sites": ["Hf", "Mg", "Zr", "Zr"], "nearest_dopant_A": 2.1, "nearest_vacancy_A": 5.7}, {"what": "anion vacancy", "bonded_sites": ["Mg", "Zr", "Zr", "Zr"], "nearest_dopant_A": 2.1, "nearest_vacancy_A": 5.7}]}, "non-polar orthorhombic (Pbcn)": {"search": "PET-MAD relaxed 395 starts, of which 24 kept this phase, and r²SCAN+rVV10 refined 3.", "not_found": "In r²SCAN+rVV10 it relaxed to a structure nearer to the tetragonal phase. It ended 0.25 Å rms from the pure tetragonal phase, with 0 atoms over 0.7 Å from its sites, and 17% of the way to the antipolar phase. That end lies at +16.4 meV per formula unit from the polar phase."}}, "r²SCAN+rVV10_structure_of_the_polar_phase": {"cell_A": [[10.456, 0.0, 0.0], [0.0, 10.112, 0.0], [0.0, 0.0, 10.177]], "fractional_positions": {"Mg": "0.0206 0.0414 0.9899; 0.2379 0.4928 0.2657", "Zr": "0.0160 0.0084 0.4943; 0.9901 0.2417 0.2447; 0.0183 0.5119 0.0049; 0.0179 0.5008 0.4999; 0.9771 0.7221 0.2597; 0.9933 0.7375 0.7366; 0.2515 0.0161 0.2555; 0.2306 0.0083 0.7551; 0.2660 0.2456 0.0057; 0.2671 0.2433 0.5042; 0.2350 0.5065 0.7493; 0.2568 0.7443 0.9959; 0.5186 0.0092 0.9960; 0.5182 0.0087 0.4991; 0.5141 0.5094 0.5003; 0.4760 0.7360 0.2470; 0.4805 0.7432 0.7468; 0.7414 0.0108 0.2414; 0.7667 0.2402 0.4965; 0.7300 0.5003 0.2511; 0.7348 0.5075 0.7571; 0.7476 0.7418 0.0145; 0.7613 0.7436 0.5041", "Hf": "0.9849 0.2410 0.7489; 0.2636 0.7371 0.4901; 0.4848 0.2455 0.2507; 0.4843 0.2410 0.7511; 0.5073 0.5099 0.9999; 0.7381 0.0126 0.7457; 0.7695 0.2414 0.9982", "O": "0.1379 0.1199 0.1280; 0.1214 0.1436 0.3757; 0.1333 0.1402 0.6251; 0.1222 0.1609 0.8725; 0.0695 0.4106 0.1746; 0.1841 0.4065 0.4430; 0.0672 0.4090 0.6825; 0.1863 0.4159 0.9348; 0.1076 0.6795 0.1150; 0.1157 0.6355 0.3746; 0.1353 0.6438 0.6209; 0.1138 0.6393 0.8684; 0.1682 0.8957 0.3992; 0.0700 0.9058 0.6644; 0.1472 0.9006 0.9185; 0.3966 0.1032 0.1280; 0.3716 0.1091 0.3793; 0.3869 0.1051 0.6286; 0.3663 0.1064 0.8789; 0.3165 0.3294 0.1856; 0.4377 0.3388 0.4328; 0.3193 0.3387 0.6835; 0.4336 0.3403 0.9292; 0.3776 0.6116 0.1185; 0.3670 0.6060 0.3737; 0.3819 0.6081 0.6223; 0.3634 0.6089 0.8719; 0.3124 0.8486 0.1672; 0.4229 0.8493 0.4167; 0.3156 0.8443 0.6681; 0.4232 0.8498 0.9184; 0.6385 0.1434 0.1226; 0.6202 0.1417 0.3715; 0.6342 0.1455 0.6240; 0.6189 0.1450 0.8734; 0.5628 0.4099 0.1783; 0.6825 0.4086 0.4306; 0.5681 0.4111 0.6856; 0.6838 0.4149 0.9355; 0.6263 0.6383 0.1295; 0.6139 0.6460 0.3773; 0.6350 0.6427 0.6302; 0.6080 0.6456 0.8801; 0.5846 0.8936 0.1623; 0.6822 0.9068 0.4206; 0.5734 0.9064 0.6726; 0.6942 0.9095 0.9214; 0.8893 0.1124 0.1187; 0.8701 0.1028 0.3702; 0.8843 0.1072 0.6208; 0.8680 0.1092 0.8692; 0.8157 0.3368 0.1796; 0.9337 0.3370 0.4248; 0.8169 0.3429 0.6763; 0.9275 0.3532 0.9209; 0.8703 0.5982 0.1310; 0.8630 0.6025 0.3798; 0.8858 0.6047 0.6289; 0.8670 0.6474 0.8831; 0.8517 0.8540 0.1568; 0.9266 0.8399 0.4246; 0.8248 0.8456 0.6803"}}, "notes_on_the_results": {"doubts": ["Of the Hf and Zr that could have eight bonds in the tetragonal cell, fewer keep them in r²SCAN (53%) than in r²SCAN+rVV10 (80%). So that cell has distorted there, and part of the difference between the functionals is one of structure."]}, "run_times": ["one phase's search with PET-MAD, and its r²SCAN+rVV10 relaxations in our DFT code, 20 runs (94 atoms): 504 to 6,222 s each on 8 vCPUs (AMD EPYC 9755, Intel Xeon).", "tighter r²SCAN+rVV10 relaxations of the phases in our DFT code, 12 runs (94 atoms): 53 to 114 s each on 8 vCPUs (AMD EPYC 9755).", "r²SCAN+rVV10 single points in our DFT code, with a search for lower electronic states and Bader charges (94 atoms): 1,765 s on 8 vCPUs (AMD EPYC 9755).", "the phases, bands and saddle relaxed again in r²SCAN, in our DFT code, with steps from PET-MAD (94 atoms): 2,275 s on 8 vCPUs (AMD EPYC 9755).", "tighter r²SCAN relaxations of the phases in our DFT code (94 atoms): 234 s on 8 vCPUs (AMD EPYC 9755).", "r²SCAN single points in our DFT code, with a search for lower electronic states (94 atoms): 683 s on 8 vCPUs (AMD EPYC 9755).", "the phases, bands and saddle relaxed again in PBEsol, in our DFT code, with steps from PET-MAD (94 atoms): 1,208 s on 8 vCPUs (AMD EPYC 9755).", "tighter PBEsol relaxations of the phases in our DFT code (94 atoms): 169 s on 8 vCPUs (AMD EPYC 9755).", "PBEsol single points in our DFT code, with a search for lower electronic states (94 atoms): 164 s on 8 vCPUs (AMD EPYC 9755).", "the phases, bands and saddle relaxed again in LDA, in our DFT code, with steps from PET-MAD (94 atoms): 1,219 s on 8 vCPUs (AMD EPYC 9755).", "tighter LDA relaxations of the phases in our DFT code (94 atoms): 141 s on 8 vCPUs (AMD EPYC 9755).", "LDA single points in our DFT code, with a search for lower electronic states (94 atoms): 140 s on 8 vCPUs (AMD EPYC 9755).", "HSE06 single points in our DFT code, with a search for lower electronic states (94 atoms): 63 s on one H100.", "r²SCAN+rVV10 single points in our DFT code, with a search for lower electronic states, 2 runs (94 atoms): 214 to 257 s each on 8 vCPUs (AMD EPYC 9755)."]}